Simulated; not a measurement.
{"formula": "SrAs", "space_group": "Pbca", "property": "refractive index and optical absorption", "method": {"name": "r²SCAN+rVV10 by independent particles, moved to HSE06's gap, without excitons, local fields, phonons or spin–orbit coupling", "program": "dft", "known_error": "In our tests on 54 crystals with direct gaps over 1.2 eV, it missed the refractive index measured below the gap by 3% on average, while Abbe numbers were about a quarter too high, and absorption near the edge was often only half the measured."}, "notes": ["Local fields, which are strong in a molecule or a molecular ion, would lower the index most along its bonds, and can halve the birefringence.", "The onsets share the error of HSE06's gap. In our tests on 150 semiconductors to which it gave 1 to 4 eV, HSE06 missed the measured gap by 0.3 eV on average, and was up to about 1 eV too narrow in ionic ones.", "Coordinates of k are in the reciprocal axes of the conventional cell."], "caution": "Some of these results are doubtful; see the notes after them.", "values": {"refractive_index_at_long_wavelengths": 2.89, "electronic_permittivity": 8.36, "refractive_index_at_589_nm": 3.73, "refractive_index_at_589_nm_by_polarisation": {"along a": 3.93, "along b": 3.04, "along c": 4.12}, "birefringence_at_long_wavelengths": 0.379, "birefringence_at_589_nm": 1.071, "abbe_number": null, "onset_of_direct_absorption_at_1_per_μm_eV": 1.41, "onset_above_band_gap_eV": 0.22, "onset_of_direct_absorption_at_10_per_μm_eV": 2.18, "direct_absorption_at_589_nm_per_μm": 7.4, "efficiency_of_an_ideal_solar_cell_0.5_μm_thick_by_direct_absorption_percent": 25.4}, "structure": {"cell": {"a": 5.923, "b": 8.264, "c": 9.838}, "sites": [["Sr", "8c", 0.1257, 0.1892, 0.1185], ["As", "8c", 0.1295, 0.0263, 0.402]], "relaxed_in": "r²SCAN+rVV10", "starting_structure": "a calculated one from the Alexandria database"}, "ground_state": {"method": "r²SCAN+rVV10", "program": "dft", "energy_above_hull_meV_per_atom": 81, "magnetic_order": "none"}, "notes_on_the_results": {"notes": ["Every transition is moved up by 0.29 eV, which makes the least direct gap 1.26 eV, as in HSE06. The band gap in HSE06 is 1.18 eV, and without phonons nothing is absorbed between the two.", "The transition across r²SCAN+rVV10's least direct gap, at a point near k = (0, 0, 0.41), is weak: its Kane energy 2|p|²/m is 0.35 eV, as a mean over polarisations (0.00 along a, 0.44 along b and 0.60 along c). That is summed over the 2 transitions within about 0.03 eV of the lowest. The first transition at that point whose mean Kane energy is 1 eV or more lies 1.51 eV higher.", "Some polarisation reaches 1 per μm at 1.31 eV, and at 1.72 eV all of them do, a spread of 0.41 eV. By axis, it is first reached at 1.72 eV along a, 1.31 eV along b and 1.33 eV along c. In between, the strongest absorption falls back to 2.0 per μm, at 1.63 eV.", "Up to 8 eV, the mean ε₂, smoothed by 0.1 eV, has peaks of 9.6 at 2.6 eV and 10 at 4.0 eV.", "Light of 589 nm lies above the direct gap, so the index there is the real part of a complex one, which we haven't tested and which can change fast with the wavelength. The mean index rises by 0.0227 from 656 to 486 nm, for an Abbe number of 120.6, which doesn't count, since the crystal absorbs at or near those wavelengths.", "Sunlight (AM1.5G) offers 40.9 mA/cm² above the band gap of 1.18 eV, of which a film 500 nm thick on a mirror, with no reflection at its front, absorbs 31.3 by direct transitions. With only the radiative loss of a perfect absorber with that gap, a film's efficiency would be 25.4%.", "The remaining notes are on the crystal's structure and ground state.", "The crystal lies 81 meV per atom above another structure of this formula, one from the Materials Project in space group P-62m.", "At its size, the gap in r²SCAN+rVV10 is typically 20 to 40% too narrow, by our tests, and can be under half the real one."]}, "run_times": {"this_property": ["HSE06 single point with band energies (16 atoms, 54 k-points, bands at 6 k-points): 48 s on 32 vCPUs (Intel Xeon).", "r²SCAN+rVV10 single point with independent-particle optics (16 atoms, 72 k-points, 36-point k-mesh for the optics, 225 bands, k·p interpolation between the k-points): 2.3 min on 4 vCPUs (Intel Xeon).", "r²SCAN+rVV10 single point with independent-particle optics (16 atoms, 72 k-points, 1 k-point for the optics, 66 empty bands): 54 s on 4 vCPUs (Intel Xeon).", "Together these used 38 vCPU-minutes."]}}